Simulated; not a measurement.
{"formula": "Zn2GeAs3", "space_group": "Cc", "property": "surface energy and work function", "of": {"face": "(0 1 0)", "terminations": ["Zn2As2, with ZnGeAs2 at 2.00 Å beneath it as cut", "ZnGeAs2, with ZnGeAs2 at 2.01 Å beneath it as cut"]}, "method": {"name": "r²SCAN on a slab", "program": "dft", "known_error": "In our r²SCAN tests, work functions were 0.2 eV too low on average and up to 0.7 (37 faces of 16 crystals), and five elements' mean surface energies within 21% of measurement; compounds' are untested."}, "notes": ["The surface stress is rough: in our test on one face of a metal, it went from 0.8 to 1.9 N/m with the mesh and the thickness.", "The cut breaks 6.7 Zn–As (2.43 to 2.46 Å) and 2.2 Ge–As (2.42 Å) bonds per nm², for the two new faces together.", "The slab's two sides differ, so its energy and stress are their means, and any pair of numbers is in the order of the terminations.", "The slab is bare and stoichiometric. A learned potential (PET-OMat) chose its cut and starting positions, from which r²SCAN relaxed it, with its middle held. A reconstruction may have been missed, and no other thickness was tried."], "caution": "Some of these results are doubtful; see the notes after them.", "structure": {"cell": {"a": 6.929, "b": 12.002, "c": 6.826, "beta": 109.23}, "sites": [["Zn", "4a", 0, 0.0828, 0], ["Zn", "4a", 0.0071, 0.2507, 0.5], ["Ge", "4a", 0.0109, 0.4163, 0.0059], ["As", "4a", 0.3761, 0.083, 0.125], ["As", "4a", 0.3795, 0.2491, 0.6216], ["As", "4a", 0.3806, 0.4151, 0.1223]], "relaxed_in": "r²SCAN", "starting_structure": "a calculated one from the Alexandria database", "slab": {"atoms": 24, "thickness_A": 12.0, "surface_cell": {"a": 6.83, "b": 6.93, "gamma": 109.2}}}, "values": {"mean_surface_energy_J_per_m2": 0.65, "work_function_eV": [4.73, 5.25], "mean_tensile_surface_stress_averaged_over_directions_N_per_m": 0.3, "outer_atoms_move_out_from_slab_middle_A": [{"Zn": {"least": -0.47, "greatest": 0.34}, "As": {"least": -0.34, "greatest": 0.31}}, {"Zn": -0.46, "As": {"least": 0.13, "greatest": 0.26}, "Ge": -0.46}]}, "ground_state": {"method": "r²SCAN", "program": "dft", "energy_above_hull_meV_per_atom": 60, "magnetic_order": "none"}, "notes_on_the_results": {"notes": ["Relaxing forms new As–As bonds of 2.53 Å.", "It moves Zn atoms by up to 1.3 Å, so the values are of a face that has rearranged, and may no longer end as it was cut.", "Another cut of this face gives 0.75 J/m²."]}, "run_times": {"this_property": ["The learned potential PET-OMat, first guess at the structure, which DFT may not use (12 atoms): 11 s on 4 vCPUs (AMD EPYC).", "The learned potential PET-OMat, screening and relaxations of candidate slabs, 3 runs (at most 112 atoms): from 41 s (1 face) to 5.5 min (15 faces) on 16 vCPUs (AMD EPYC), summing to 7.3 min.", "r²SCAN relaxation in a fixed cell, 6 runs (cell with vacuum): from 91 s (24 atoms, 36 k-points, 6 steps) to 7.1 min (48 atoms, 20 k-points, 8 steps) on 16 vCPUs, summing to 28 min.", "r²SCAN single point, 10 runs: from 73 s (24 atoms, 64 k-points, cell with vacuum) to 5.0 min (24 atoms, 440 k-points) on 16 vCPUs (Intel Xeon), summing to 24 min.", "Together these used 16 vCPU-hours.", "These runs were for 6 cuts of its faces together."]}}